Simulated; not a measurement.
{"material": "amorphous SiO₂/largely crystalline HfO₂ with an oxide layer of 50% Ba and 50% Sc", "family": "dipole layers between amorphous silica and largely crystalline hafnia", "design": {"dopant": "Sc", "codopant": "Ba", "share": 50}, "added_cations_1e14_per_cm2": {"Ba": 3.63, "Sc": 3.63}, "method": "Learned potentials made this structure. NEP89 quenched the two films, and PET-MAD relaxed them, and then, with every mass set to 25 u, melted the middle of the stack at 5000 K, held it at 3200 K for 4.5 ps, cooled it to 1400 K in 9 ps and then to 100 K, and relaxed it. r²SCAN at 500 eV (PAW, Γ point, dipole correction) then relaxed it for up to 12 steps, towards 0.12 eV/Å. Atoms tagged 0 stayed where the potentials put them, and those tagged 2 moved as one body. The undoped stacks' and crystalline oxides' values were calculated beforehand in the DFT code, with the same PAW files. A threshold shift is the vacuum step of a blank, which is the same stack with a layer of HfO₂, less this stack's.", "check_against_measurements": "This method missed its check: for six elements, differences between mean shifts were 0.32 V off, where 0.25 was allowed and predicting no change gives 0.44. That supports a large change's direction, and not its size. The other quantities are unchecked. No measured shift was compared for Ba. Measured with Sc alone, in other stacks: −0.05 V for a whole film of its oxide, with fixed charge taken out (Adachi et al., ECS Transactions 11(4), 157, 2007).", "limits": "There is no silicon channel, gate metal or fixed charge, and the layer was put at the interface by hand. The potentials have no explicit long-range electrostatics. PET-MAD's energies favour large dipoles more than r²SCAN's do, so it probably exaggerates differences between layers. The slab's free faces can set its gap. The melt's height is fixed by an assumed volume for each oxide, which the added thickness mostly repeats.", "note": "This is one small glass. Its step scatters from glass to glass by 0.6 to 1.2 V, depending on the layer, so only the mean of many is a prediction. A state's shares are as the DFT code divides it among the atoms, and another division would give other shares.", "zero_of_the_shifts": "The blank only adds HfO₂ to HfO₂, which should shift nothing, yet its vacuum step lies 0.26 ± 0.05 V from that of the stack with no layer, for an unknown cause. So the zero of these shifts is unsure by about that much, and those from the blank were mostly more negative than the measured ones.", "threshold_shift_of_all_cells_V": {"mean": -0.88, "standard_error": 0.081, "cells": 128, "mean_from_the_stack_with_no_layer": -0.615}, "r2SCAN": {"vacuum_step_hafnia_less_silica_eV": -1.941, "slab_gap_eV": 3.635, "highest_filled_state_shares": {"O": 0.89, "Si": 0.04, "Hf": 0.0, "Ba": 0.07, "Sc": 0.0}, "lowest_empty_state_shares": {"O": 0.39, "Si": 0.0, "Hf": 0.6, "Ba": 0.0, "Sc": 0.0}, "threshold_shift_V": 0.017, "largest_force_left_eV_per_angstrom": 0.088, "dopants": {"Ba": {"effective_coordination_number": 5.64, "oxygen_bond_angstrom": 2.73, "share_of_its_oxygens_on_Si": 0.5, "share_of_its_oxygens_on_Hf": 0.4}, "Sc": {"effective_coordination_number": 4.52, "oxygen_bond_angstrom": 2.056, "share_of_its_oxygens_on_Si": 0.25, "share_of_its_oxygens_on_Hf": 0.62}}, "Si_O_Si_bridges": 44, "oxygens_on_one_Si": 8, "O_O_bonds": 0}, "structure_from_the_learned_potentials": {"cell_angstrom": [10.5, 10.5, 29.0], "elements": "O O O O O Si O Si O O O O Si O Si O Si O Si O O O O Si O Si Si Si O Si O O O Si O Si Si O Si Si O O Si O O Si O Si O O O O O O O Si Si O O O O Si O O O O O O Si O O Si O O O O Hf O Hf Hf Hf Hf O O O O O O O Hf O O O O O O Hf O Hf Hf O O O O O O Hf O O O O Hf O Hf O O O Hf O Hf O O O O Hf O O O O O Hf Hf Hf O O Hf Hf O O Hf O Hf Hf Hf O O Ba O Sc O O O O Ba Ba Sc O O Sc Ba Sc O", "tags": "111010001010100110011111111010010001111111010010001100111010000001000010112111222221212221211121221211112122112121212222221122122212111112112112111111111111111111", "positions_angstrom": [[3.968, 1.679, 10.455], [2.562, 7.786, 9.888], [5.27, 4.739, 12.254], [7.817, 4.798, 7.945], [9.964, 3.258, 12.022], [1.522, 1.25, 6.194], [5.402, 3.393, 7.688], [4.64, 0.647, 6.326], [3.93, 8.686, 12.099], [2.52, 8.545, 5.374], [4.208, 4.62, 9.757], [1.077, 5.396, 6.675], [4.403, 0.438, 9.436], [9.558, 6.74, 7.906], [8.636, 4.002, 6.789], [9.651, 0.87, 9.192], [2.803, 7.698, 11.486], [3.071, 0.876, 6.08], [10.462, 2.067, 8.548], [7.076, 5.569, 14.056], [1.337, 7.882, 12.204], [7.69, 6.895, 9.656], [3.766, 1.496, 13.118], [10.419, 4.158, 10.755], [0.012, 1.734, 14.049], [0.115, 6.777, 12.26], [5.517, 5.082, 13.904], [1.106, 8.886, 6.092], [9.167, 7.387, 11.795], [4.436, 5.568, 5.693], [0.708, 10.421, 5.632], [0.586, 3.119, 9.69], [4.964, 9.688, 5.692], [10.241, 6.297, 6.487], [1.336, 2.779, 5.589], [5.459, 9.319, 11.855], [3.914, 4.797, 11.345], [7.358, 1.394, 10.283], [3.001, 1.973, 11.798], [8.624, 0.477, 10.384], [3.25, 6.184, 11.735], [9.192, 4.856, 10.01], [2.011, 4.146, 6.221], [8.396, 9.375, 10.254], [1.316, 8.785, 7.718], [4.153, 4.334, 8.173], [9.418, 0.696, 11.838], [5.995, 3.208, 6.164], [0.04, 7.7, 5.709], [4.352, 5.691, 7.314], [0.644, 5.483, 11.399], [10.35, 6.394, 13.807], [7.597, 3.036, 6.058], [9.241, 5.176, 5.82], [2.956, 10.242, 9.202], [0.001, 1.755, 12.464], [7.939, 7.96, 10.848], [9.753, 3.099, 7.53], [6.557, 8.091, 11.692], [5.626, 4.54, 5.299], [3.855, 8.33, 7.613], [4.02, 8.399, 5.983], [4.667, 7.1, 5.247], [5.421, 1.825, 5.56], [1.115, 1.322, 7.739], [5.33, 9.958, 10.33], [2.792, 3.655, 7.574], [5.012, 0.698, 7.91], [2.661, 8.774, 8.636], [3.067, 4.83, 5.179], [2.903, 3.614, 11.808], [8.626, 5.834, 8.875], [6.096, 7.077, 16.593], [5.526, 2.906, 19.415], [2.286, 1.863, 23.82], [8.777, 0.741, 16.435], [4.006, 9.382, 19.652], [5.842, 5.338, 20.21], [7.536, 8.26, 23.392], [2.284, 5.674, 22.297], [0.535, 8.262, 23.395], [0.536, 3.01, 23.395], [7.536, 6.787, 22.004], [9.241, 10.328, 19.918], [0.535, 9.512, 21.81], [0.637, 10.497, 18.009], [0.536, 1.539, 22.005], [5.786, 7.115, 23.819], [0.536, 4.262, 21.812], [5.886, 6.653, 18.527], [9.283, 9.554, 23.766], [4.45, 6.191, 14.45], [9.338, 5.304, 20.029], [0.251, 7.747, 18.524], [9.284, 1.863, 23.818], [7.612, 2.307, 18.27], [4.036, 8.26, 23.396], [7.534, 1.538, 22.004], [5.799, 1.239, 18.236], [5.785, 5.674, 22.297], [0.74, 5.243, 18.063], [2.246, 5.403, 20.172], [7.451, 5.082, 18.16], [4.094, 7.995, 18.041], [2.285, 7.114, 23.821], [7.897, 7.583, 18.813], [5.784, 0.425, 22.294], [9.285, 7.113, 23.82], [5.82, 0.193, 20.159], [2.381, 6.968, 16.375], [4.033, 4.26, 21.814], [0.699, 9.37, 19.685], [7.535, 9.511, 21.809], [2.277, 6.719, 18.391], [4.033, 9.51, 21.811], [3.987, 0.365, 18.256], [2.283, 9.555, 23.769], [2.284, 0.425, 22.295], [0.536, 6.788, 22.006], [9.285, 0.426, 22.294], [5.785, 1.864, 23.819], [5.784, 4.306, 23.771], [9.236, 5.857, 16.237], [9.38, 2.759, 19.926], [7.535, 3.01, 23.395], [4.035, 1.538, 22.006], [8.353, 8.735, 15.108], [4.035, 6.787, 22.008], [7.533, 4.261, 21.812], [2.282, 4.305, 23.772], [7.556, 3.833, 19.704], [9.286, 5.674, 22.296], [7.358, 9.25, 19.748], [0.365, 2.608, 17.869], [6.933, 10.037, 17.953], [4.321, 7.619, 15.901], [4.002, 4.184, 19.749], [9.285, 4.304, 23.768], [2.468, 2.938, 19.34], [9.421, 1.296, 18.255], [5.786, 9.556, 23.768], [0.597, 3.898, 19.591], [9.337, 6.289, 18.178], [4.035, 3.01, 23.396], [5.916, 1.321, 16.201], [2.248, 0.16, 20.164], [6.469, 2.226, 12.277], [5.443, 3.64, 14.626], [7.095, 10.003, 15.904], [4.071, 5.47, 18.23], [1.474, 1.423, 11.789], [2.698, 1.488, 16.087], [5.677, 8.122, 19.972], [0.215, 10.059, 15.2], [1.296, 4.787, 15.32], [8.495, 6.83, 14.659], [2.358, 8.158, 19.854], [5.955, 10.318, 12.991], [4.244, 0.963, 14.997], [7.642, 3.514, 15.874], [2.177, 1.389, 17.964], [4.745, 9.47, 15.416]]}, "structure_after_r2SCAN": {"cell_angstrom": [10.5, 10.5, 29.0], "elements": "O O O O O Si O Si O O O O Si O Si O Si O Si O O O O Si O Si Si Si O Si O O O Si O Si Si O Si Si O O Si O O Si O Si O O O O O O O Si Si O O O O Si O O O O O O Si O O Si O O O O Hf O Hf Hf Hf Hf O O O O O O O Hf O O O O O O Hf O Hf Hf O O O O O O Hf O O O O Hf O Hf O O O Hf O Hf O O O O Hf O O O O O Hf Hf Hf O O Hf Hf O O Hf O Hf Hf Hf O O Ba O Sc O O O O Ba Ba Sc O O Sc Ba Sc O", "tags": "111010001010100110011111111010010001111111010010001100111010000001000010112111222221212221211121221211112122112121212222221122122212111112112112111111111111111111", "positions_angstrom": [[3.923, 1.708, 10.386], [2.612, 7.724, 9.853], [5.349, 4.469, 12.027], [7.817, 4.798, 7.945], [10.113, 3.365, 12.019], [1.522, 1.25, 6.194], [5.402, 3.393, 7.688], [4.64, 0.647, 6.326], [3.957, 8.603, 12.064], [2.52, 8.545, 5.374], [4.09, 4.585, 9.741], [1.077, 5.396, 6.675], [4.403, 0.444, 9.423], [9.558, 6.74, 7.906], [8.636, 4.002, 6.789], [9.76, 0.819, 9.212], [2.848, 7.6, 11.443], [3.071, 0.876, 6.08], [10.462, 2.067, 8.548], [7.281, 5.23, 13.631], [1.389, 7.854, 12.161], [7.683, 6.906, 9.621], [3.722, 1.233, 13.0], [10.47, 4.194, 10.673], [0.021, 1.768, 13.997], [0.188, 6.719, 12.124], [5.764, 4.673, 13.657], [1.106, 8.886, 6.092], [9.261, 7.364, 11.681], [4.436, 5.568, 5.693], [0.708, 10.421, 5.632], [0.613, 3.124, 9.65], [4.964, 9.688, 5.692], [10.241, 6.297, 6.487], [1.336, 2.779, 5.589], [5.474, 9.214, 11.83], [3.902, 4.686, 11.336], [7.387, 1.386, 10.003], [2.962, 1.877, 11.76], [8.627, 0.489, 10.3], [3.32, 6.106, 11.768], [9.17, 4.845, 10.015], [2.011, 4.146, 6.221], [8.416, 9.386, 10.288], [1.316, 8.785, 7.718], [4.153, 4.334, 8.173], [9.298, 0.836, 11.808], [5.995, 3.208, 6.164], [0.04, 7.7, 5.709], [4.352, 5.691, 7.314], [0.765, 5.542, 11.136], [10.483, 6.153, 13.604], [7.597, 3.036, 6.058], [9.241, 5.176, 5.82], [2.971, 10.212, 9.248], [-0.023, 1.806, 12.408], [7.988, 7.941, 10.819], [9.753, 3.099, 7.53], [6.596, 8.044, 11.65], [5.626, 4.54, 5.299], [3.855, 8.33, 7.613], [4.02, 8.399, 5.983], [4.667, 7.1, 5.247], [5.421, 1.825, 5.56], [1.115, 1.322, 7.739], [5.348, 10.033, 10.399], [2.792, 3.655, 7.574], [5.012, 0.698, 7.91], [2.661, 8.774, 8.636], [3.067, 4.83, 5.179], [2.881, 3.53, 11.891], [8.626, 5.834, 8.875], [6.326, 6.27, 16.289], [5.733, 2.013, 19.157], [2.494, 0.89, 23.484], [8.956, 0.146, 16.029], [4.221, 8.481, 19.332], [6.059, 4.434, 19.877], [7.744, 7.288, 23.057], [2.492, 4.701, 21.962], [0.743, 7.289, 23.06], [0.744, 2.037, 23.059], [7.744, 5.815, 21.669], [9.449, 9.438, 19.642], [0.743, 8.539, 21.475], [0.757, 9.569, 17.662], [0.744, 0.566, 21.67], [5.994, 6.143, 23.483], [0.744, 3.289, 21.477], [6.12, 5.764, 18.209], [9.491, 8.582, 23.431], [4.59, 5.63, 14.209], [9.539, 4.377, 19.715], [0.456, 6.815, 18.272], [9.492, 0.89, 23.483], [7.799, 1.482, 17.949], [4.244, 7.288, 23.061], [7.742, 0.565, 21.669], [5.989, 0.41, 17.949], [5.993, 4.701, 21.961], [0.94, 4.333, 17.721], [2.447, 4.461, 19.845], [7.675, 4.221, 17.828], [4.334, 7.109, 17.784], [2.493, 6.141, 23.486], [8.132, 6.73, 18.468], [5.992, -0.548, 21.959], [9.493, 6.141, 23.485], [6.028, -0.716, 19.83], [2.576, 6.236, 16.12], [4.241, 3.287, 21.478], [0.885, 8.464, 19.349], [7.743, 8.538, 21.474], [2.47, 5.823, 18.076], [4.241, 8.538, 21.476], [4.206, -0.533, 17.941], [2.491, 8.583, 23.434], [2.492, -0.548, 21.96], [0.744, 5.816, 21.67], [9.493, -0.547, 21.958], [5.993, 0.892, 23.484], [5.992, 3.333, 23.436], [9.452, 5.109, 15.925], [9.59, 1.843, 19.584], [7.743, 2.037, 23.06], [4.243, 0.565, 21.671], [8.544, 8.211, 14.763], [4.243, 5.814, 21.673], [7.741, 3.288, 21.476], [2.49, 3.332, 23.436], [7.766, 2.955, 19.371], [9.493, 4.702, 21.961], [7.581, 8.389, 19.388], [0.579, 1.66, 17.566], [7.27, 9.307, 17.616], [4.536, 6.937, 15.708], [4.201, 3.287, 19.405], [9.493, 3.331, 23.433], [2.705, 2.024, 18.945], [9.578, 0.415, 17.933], [5.994, 8.583, 23.433], [0.822, 2.963, 19.229], [9.553, 5.399, 17.883], [4.243, 2.037, 23.061], [5.982, 0.675, 15.941], [2.437, -0.753, 19.812], [6.331, 1.999, 12.026], [5.815, 3.214, 14.318], [7.284, 9.426, 15.527], [4.287, 4.589, 17.902], [1.411, 1.366, 11.715], [2.739, 0.309, 15.707], [5.927, 7.237, 19.638], [0.427, 9.725, 14.698], [1.384, 4.256, 14.815], [8.639, 6.297, 14.524], [2.565, 7.261, 19.524], [5.924, 10.133, 13.068], [4.435, 0.164, 14.671], [7.985, 2.737, 15.517], [2.348, 0.406, 17.632], [5.072, 8.739, 15.182]]}, "run_times": ["melt and quench of 2 cells with the learned potential PET-MAD, 64 runs (162 atoms): 1,989 to 7,762 s each on 4 vCPUs (AMD EPYC, Intel Xeon).", "r²SCAN relaxation, 128 runs (162 atoms): 109 to 644 s each on 16 vCPUs (AMD EPYC, Intel Xeon).", "HSE06 single point, 4 runs (162 atoms): 524 to 730 s each on 16 vCPUs (AMD EPYC)."]}